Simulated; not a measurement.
{"formula": "Bi4FeS7", "space_group": "C2/m", "property": "magnetic ordering temperature, exchange couplings and magnons", "method": {"name": "r²SCAN fit to collinear orders' energies, with a classical Monte Carlo", "program": "The DFT code and UppASD 6.0.2", "known_error": "On insulators in our tests, it came within a quarter of the measured ordering temperature for 8 of 17, and was mostly too high."}, "notes": ["The couplings are from the energies of collinear orders, with the relaxed crystal held. 16 runs were made, in cells of up to 48 atoms. The k-meshes have 60 to 144 points.", "The Curie–Weiss temperature is much rougher than an ordering temperature, and can have the wrong sign where couplings compete.", "A coupling's neighbours are the number of such pairs that an atom of its first site has, on average.", "With the same couplings, quantum spins S would have mean-field and Curie–Weiss temperatures (S + 1)/S times as large as these classical ones.", "For Cr, Mn, Fe and Ni, r²SCAN's couplings are about 1.2 to 2.2 times too strong (judging by Alaei et al., arXiv:2504.15764). Classical spins order too low, which partly hides that in the temperature.", "The values leave out spin–orbit coupling.", "The remaining notes are on the crystal's structure and ground state.", "r²SCAN's large moments can open a gap in a chalcogenide or pnictide of Fe, Co or Ni that is really a metal, as FeSe is, though a real gap may also be over twice as wide.", "r²SCAN can choose the wrong magnetic order, or give one to a crystal that really has none."], "caution": "Some of these results are doubtful; see the notes after them.", "values": {"neel_temperature_K": 82, "mean_field_temperature_K": 131, "curie_weiss_temperature_K": -45, "model_keeps_the_order": true, "magnon_bandwidth_meV": 22, "mean_spins_with_what_they_induce_μB": {"Fe": 4.0}, "chief_couplings": [{"pair": "Fe–Fe", "distance_Å": 3.98, "neighbours": 2, "spins": "parallel", "J_meV": 5.22}, {"pair": "Fe–Fe", "distance_Å": 6.68, "neighbours": 4, "spins": "opposed", "J_meV": -0.01}, {"pair": "Fe–Fe", "distance_Å": 7.97, "neighbours": 2, "spins": "parallel", "J_meV": 0.4}, {"pair": "Fe–Fe", "distance_Å": 8.74, "neighbours": 4, "spins": "opposed", "J_meV": -5.68}]}, "structure": {"cell": {"a": 12.749, "b": 3.984, "c": 11.937, "beta": 104.32}, "sites": [["Bi", "4i", 0.1203, 0, 0.4234], ["Bi", "4i", 0.3175, 0, 0.1562], ["Fe", "2a", 0, 0, 0], ["S", "2d", 0, 0.5, 0.5], ["S", "4i", 0.0306, 0, 0.8102], ["S", "4i", 0.2535, 0, 0.6396], ["S", "4i", 0.3535, 0, 0.9505]], "relaxed_in": "r²SCAN", "starting_structure": "a measured one from the Crystallography Open Database"}, "ground_state": {"method": "r²SCAN", "program": "dft", "energy_above_hull_meV_per_atom": 31, "magnetic_order": "antiferromagnetic"}, "notes_on_the_results": {"notes": ["They are fitted to E = −Σ J e·e over pairs of unit vectors, so a positive J favours parallel spins. There are 5 couplings, out to 11.9 Å, which take in those of longer bonds. Of the couplings, 1 is too small to tell from none, and taken as none. The fit misses the energies by 0.11 meV per spin, where those energies span 23 meV per spin.", "All of one atom's couplings add up to: Fe +34.0 meV. In such a sum each counts as positive where it favours this order. In the model, parallel spins lie 23 meV per spin above this order, with the structure held.", "In the model this order is stable against every small turn, so no spiral, canting or other order lies lower.", "In one direction its order has next to no stiffness, since its layers or chains are hardly coupled or since couplings cancel, and a lone layer or chain of such spins never quite orders. So the Monte Carlo's figure is only an estimate: the temperature at which the order spreads across the finite sample that was simulated, or across one of its layers. Whether and where the real crystal orders would depend on its anisotropy and on quantum fluctuations, which are left out.", "The magnons are from linear spin-wave theory without anisotropy, and long waves travel at 12 km/s in the fastest direction. The long waves' speed in the slowest direction couldn't be settled. But the long waves depend too much on distant couplings for that to be given as a value."]}, "run_times": {"this_property": ["r²SCAN single point, 6 runs (24 atoms, spin-polarised): from 3.8 min to 9.9 min (both of those: 108 k-points) on 4 vCPUs (Intel Xeon), summing to 43 min.", "r²SCAN single point, 10 runs (spin-polarised): from 72 s (24 atoms, 126 k-points) to 4.9 min (48 atoms, 60 k-points) on 16 vCPUs (Intel Xeon), summing to 28 min.", "UppASD, classical Heisenberg Monte Carlo temperature scan with the model's ground state and spin waves (2 spins and 12 couplings per cell, supercells of some thousands of spins): 24 s on 16 vCPUs (AMD EPYC).", "Together these used 10 vCPU-hours."]}}